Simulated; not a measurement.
{"formula": "ZrPdAl5", "space_group": "P4/mmm", "property": "relaxed structure and formation energy", "method": {"name": "r²SCAN", "program": "dft", "known_error": "On alloys and other crystals with few anions or none in our tests, it missed measured formation enthalpies by 0.05 eV per atom and volumes by 1.5% on average. Its competing phases and elements may have used any of our builds. Put on one zero, their energies agreed within 0.13 meV per atom in nine of ten, but about one magnetic run in fifty ended in another state."}, "notes": ["A learned potential took the relaxation's first steps, and DFT finished it. No distortion of lower symmetry was looked for, except any that an order of spins or orbitals brings, so the crystal may be unstable against one.", "The hull is built from a list of measured and predicted phases of these elements, in the same method. Most of those were relaxed by a learned potential and then loosely by DFT, which in a few left the potential's cell as it was.", "In our tests the cohesive energies of 22 transition metals missed by 0.4 eV per atom on average, and a compound carries its elements' errors in proportion.", "The states at the Fermi level are averaged over about 0.1 eV.", "A label such as Al1 counts that element's sites, in the structure's order.", "The formation energy is relative to ω-Zr (lower in r²SCAN than its usual form), fcc Pd (ferromagnetic in r²SCAN, unlike the real metal; the moments lower that metal by about 10 meV per Pd atom) and fcc Al.", "Our list of phases has no other structure of this formula, so none was compared."], "values": {"formation_energy_eV_per_atom": -0.548, "energy_above_hull_meV_per_atom": 39, "cohesive_energy_eV_per_atom": 4.51, "band_gap_eV": 0.0, "states_at_fermi_level_per_eV_per_atom": 0.36, "unenhanced_sommerfeld_coefficient_mJ_per_K2_per_mol_of_atoms": 0.86, "density_g_per_cm3": 4.61, "volume_Å3_per_atom": 17.12, "magnetic_order": "none", "dimensions_of_bonding": 3, "is_polar": false, "nearest_neighbours_Å": {"Pd–Al": 2.53, "Al–Al": 2.8, "Zr–Al": 2.88}, "neighbours": {"Zr": "12 Al (8 at 2.88 and 4 at 2.98 Å) and 2 Pd at 3.37 Å", "Pd": "8 Al at 2.53 Å and 2 Zr at 3.37 Å", "Al1": "8 Al at 2.88 Å and 4 Zr at 2.98 Å [cuboctahedron]", "Al2": "2 Pd at 2.53 Å (113° apart), 7 Al (1 at 2.80, 2 at 2.88 and 4 at 2.98 Å) and 2 Zr at 2.88 Å"}, "lowest_mixture_of_other_formulas": [{"formula": "ZrAl3", "space_group": "I4/mmm", "share_of_atoms": 0.571, "formation_energy_eV_per_atom": -0.525, "structure_is_from": "the Materials Project"}, {"formula": "Pd8Al21", "space_group": "I4_1/a", "share_of_atoms": 0.23, "formation_energy_eV_per_atom": -0.556, "structure_is_from": "the Materials Project"}, {"formula": "Pd2Al3", "space_group": "P-3m1", "share_of_atoms": 0.198, "formation_energy_eV_per_atom": -0.804, "structure_is_from": "the Materials Project"}], "energy_above_that_mixture_meV_per_atom": 39}, "structure": {"cell": {"a": 4.22, "c": 6.731}, "sites": [["Zr", "1a", 0, 0, 0], ["Pd", "1b", 0, 0, 0.5], ["Al", "1c", 0.5, 0.5, 0], ["Al", "4i", 0, 0.5, 0.2923]], "relaxed_in": "r²SCAN", "before_relaxation": {"source": "a calculated one from the Alexandria database", "space_group": "P4/mmm", "cell": {"a": 4.251, "c": 6.738}, "sites": [["Zr", "1a", 0, 0, 0], ["Pd", "1b", 0, 0, 0.5], ["Al", "1c", 0.5, 0.5, 0], ["Al", "4i", 0, 0.5, 0.2912]]}}, "notes_on_the_results": {"notes": ["No lower state came from starting with parallel or opposed spins."]}, "run_times": {"relaxation_and_ground_state": ["The learned potential PET-MAD, first guess at the structure, which DFT may not use (7 atoms): 9 s on 4 vCPUs (AMD EPYC).", "r²SCAN single point, 10 runs: from 5 s (7 atoms, 294 k-points, light settings) to 18 s (14 atoms, 144 k-points, spin-polarised, light settings) on 4 vCPUs (AMD EPYC), summing to 1.8 min.", "r²SCAN relaxation (7 atoms, 300 k-points, 4 steps): 8 s on 4 vCPUs (AMD EPYC).", "r²SCAN relaxation (7 atoms, 720 k-points, 4 steps): 7 s on 16 vCPUs (AMD EPYC).", "r²SCAN single point with band energies (7 atoms, 384 k-points, bands at 186 k-points): 9 s on 4 vCPUs (AMD EPYC).", "Together these used 11 vCPU-minutes."]}}